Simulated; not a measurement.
{"formula": "PdSnTe", "space_group": "P2_13", "property": "band gap", "method": {"name": "HSE06, without phonons or spin–orbit coupling, but for the values that name the coupling", "program": "dft", "known_error": "In our tests HSE06 closed several narrow gaps, of up to 0.3 eV, and an optical one of 0.75 eV. A zero can also be false where the real crystal has a lower symmetry."}, "notes": ["The calculation keeps the crystal's symmetry, so it could miss a gap that needs orbitals or charges to order, or atoms to pair."], "structure": {"cell": {"a": 6.571}, "sites": [["Pd", "4a", 0.252, 0.252, 0.252], ["Sn", "4a", 0.8754, 0.8754, 0.8754], ["Te", "4a", 0.6197, 0.6197, 0.6197]], "relaxed_in": "r²SCAN", "starting_structure": "a guess, made by putting other elements into another crystal's structure, and relaxing or resizing it with learned potentials"}, "values": {"band_gap_eV": 0.0, "band_gap_with_spin_orbit_eV": 0.0}, "ground_state": {"method": "r²SCAN", "program": "dft", "energy_above_hull_meV_per_atom": 30, "band_gap_eV": 0.0, "band_gap_with_spin_orbit_eV": 0.0, "magnetic_order": "none"}, "notes_on_the_results": {"notes": ["The valence and conduction bands overlap, by at least 0.42 eV.", "When HSE06 is made self-consistent with spin–orbit coupling, any gap is still under 0.05 eV.", "The remaining notes are on the crystal's structure and ground state.", "The crystal lies 30 meV per atom above another structure of this formula, one from the Materials Project in space group Pbca."]}, "run_times": {"this_property": ["HSE06 single point with band energies (12 atoms, 54 k-points, bands at 4 k-points): 59 s on 16 vCPUs (Intel Xeon).", "HSE06 single point (12 atoms, 54 k-points): 47 s on 16 vCPUs (Intel Xeon).", "HSE06+SOC single point with band energies (12 atoms, 54 k-points, bands at 3 k-points): 7.2 min on 32 vCPUs (Intel Xeon).", "Together these used 4.3 vCPU-hours."]}}